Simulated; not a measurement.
{"formula": "SrSn2S3", "space_group": "P2_1/c", "property": "spin–orbit splittings at the band edges", "method": {"name": "r²SCAN with spin–orbit coupling", "program": "dft", "known_error": "In our tests on 11 semiconductors with no atom heavier than tellurium, r²SCAN's split-off energies were typically 5% under the measured ones (in Carrier and Wei, arXiv:cond-mat/0403409), while its gaps are usually too narrow, and its spin splittings have had only one test against measurement (Sakano et al., arXiv:1205.3005)."}, "notes": ["The bands, and so the gap, were made self-consistent with spin–orbit coupling, with no atom moved.", "The crystal has an inversion, which with time reversal keeps every level twofold, so no band's spins are split.", "Coordinates of k are in the reciprocal axes of the conventional cell.", "The remaining notes are on the crystal's structure and ground state.", "The gap in r²SCAN+rVV10 is typically 20 to 30% too narrow, by our tests."], "values": {"r²SCAN_gap_without_the_coupling_eV": 1.17, "r²SCAN_gap_with_the_coupling_eV": 1.15, "valence_top_at": "zone-boundary point k = (0.5, 0, 0)", "conduction_bottom_at": "near k = (0.51, 0, 0.35)", "valence_spin_splitting_meV": 0, "valence_spin_splitting_coefficient_α_eV_Å": 0, "conduction_spin_splitting_meV": 0, "conduction_spin_splitting_coefficient_α_eV_Å": 0}, "structure": {"cell": {"a": 6.055, "b": 12.455, "c": 8.279, "beta": 84.02}, "sites": [["Sr", "4e", 0.2567, 0.0856, 0.3815], ["Sn", "4e", 0.2504, 0.7624, 0.8907], ["Sn", "4e", 0.2566, 0.084, 0.8879], ["S", "4e", 0.2436, 0.5757, 0.1576], ["S", "4e", 0.3255, 0.2417, 0.6437], ["S", "4e", 0.3164, 0.5867, 0.6318]], "relaxed_in": "r²SCAN+rVV10", "starting_structure": "a calculated one from the Alexandria database"}, "ground_state": {"method": "r²SCAN+rVV10", "program": "dft", "energy_above_hull_meV_per_atom": 52, "magnetic_order": "none"}, "notes_on_the_results": {"notes": ["Without the coupling, neither edge is a threefold level that lies clear of the other bands, so no split-off energy is given."]}, "run_times": {"this_property": ["r²SCAN single point (24 atoms, 18 k-points): 23 s on 4 vCPUs (AMD EPYC).", "r²SCAN single point (24 atoms, 72 k-points): 18 s on 16 vCPUs (AMD EPYC).", "r²SCAN single point with band energies, 2 runs (24 atoms, 18 k-points): 13 s (bands at 31 k-points) and 18 s (bands at 59 k-points) on 16 vCPUs (AMD EPYC).", "r²SCAN+SOC single point with band energies (24 atoms, 18 k-points, with a search for the band edges over many further k-points): 44 s on 16 vCPUs (AMD EPYC).", "Together these used 26 vCPU-minutes."]}}